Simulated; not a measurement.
{"formula": "MnRhGa2", "space_group": "P4/mmm", "property": "magnetocrystalline anisotropy and orbital moments", "method": {"name": "r²SCAN with spin–orbit coupling, in the projected form, by second variation, summed by tetrahedra", "program": "dft", "known_error": "On 20 ferromagnetic metals in our tests, given their measured structures and orders, it had the measured easy direction for 16 and the anisotropy constant within a factor of two for 10, but another order can reverse its sign. r²SCAN has no unique form for spins that can tilt. On 60 random magnets with small cells, in the DFT code but with smearing, older PAW data and coarser k-meshes, the spin–orbit part in its multicollinear form, which we trust less, differed from the projected form's by a median of 21%, and had the other sign for 6. In the projected form, second variation came within 10% of self-consistent runs for 56 of the 58 of those that had both."}, "notes": ["These values belong to the calculated collinear order, which may well not be the real one, and another order would have others.", "The anisotropy is for 0 K, and includes the dipolar energy. We haven't tested the orbital moments against measurements.", "The remaining notes are on the crystal's structure and ground state.", "r²SCAN can give a metal moments that are too large, or that the real one lacks, and can choose the wrong order."], "caution": "The crystal's structure or ground state is in some doubt; see the notes after the results.", "structure": {"cell": {"a": 3.899, "c": 3.671}, "sites": [["Mn", "1a", 0, 0, 0], ["Rh", "1c", 0.5, 0.5, 0], ["Ga", "2e", 0, 0.5, 0.5]], "relaxed_in": "r²SCAN", "starting_structure": "a calculated one from the Alexandria database"}, "values": {"anisotropy_constant_MJ_per_m3": 0.27, "anisotropy_energy_meV_per_magnetic_atom": 0.092, "easy_axis": "c", "hard_axis": "a", "direction_is_clear_of_the_k_point_error": true, "orbital_moments_μB": {"spins along c": {"Mn": 0.018}, "spins along b": {"Mn": 0.02}}}, "ground_state": {"method": "r²SCAN", "program": "dft", "energy_above_hull_meV_per_atom": 73, "magnetic_order": "antiferromagnetic"}, "notes_on_the_results": {"notes": ["In the calculated order, spins are parallel out to 3.67 Å, and opposed in half of the Mn–Mn pairs at 3.90 Å and in half at 5.35 Å. The real crystal's pattern can be another.", "Spin–orbit coupling is added to the collinear state by second variation. In r²SCAN the spin moments within atomic spheres are Mn ±3.56; Ga ±0.06 and 0.00 μB.", "The easiest direction is c. Spins along b cost 0.092 meV per magnetic atom more, and along a, the hardest, 0.213. The barrier between the first two is K = 0.265 MJ/m³, to within about 0.093 from the k-points and how they are summed. The order has less symmetry than the crystal, and this is for the domain whose spins are reversed by the shortest step along b and kept by that along a.", "In meV per magnetic atom, the energy along b less that along c is made of +0.072 from spin–orbit coupling in second variation with smearing, −0.064 from removing the smearing and +0.085 from the dipolar fields between the atoms (without a sample's shape). Half the change in each element's spin–orbit energy is Mn +0.072, Rh −0.046, Ga +0.060. That splits what two elements cause together equally between them, and would add up to the first part if second order were exact. The shares leave out what removing the smearing adds, so they are at best a rough guide to which element causes the anisotropy.", "Orbital moments are means over a site's atoms, projected on orthogonalised (Löwdin) atomic orbitals, in second variation, and positive where parallel to the atom's spin.", "The dipolar part is summed over the spin density of the run without spin–orbit coupling. It leaves out each atom's field on itself, taking an atom to be all the points that lie nearest to it. With touching spheres as the atoms, it would be +0.083 meV per magnetic atom, in place of +0.085.", "In its projected form, r²SCAN sees the spin density only along the direction that is being tested, so a tilt of the spins away from that direction has no exchange field.", "The finest k-mesh has 13,230 points. The directions' energies are summed on it by tetrahedra, which have no smearing but converge more slowly with the k-mesh. The density, the spin and orbital moments and the elements' shares have a Gaussian smearing of 0.1 eV. The PAW data and the cutoff, of 528 eV, are the defaults of the DFT code.", "The remaining notes are on the crystal's structure and ground state.", "The crystal's relaxation moved far from the starting structure.", "In its magnetic order, a distortion strains the crystal by up to 0.3%, which is averaged out in the structure that is given."]}, "run_times": {"this_property": ["r²SCAN single point (8 atoms, 490 k-points, spin-polarised): 46 s on 4 vCPUs (Intel Xeon).", "NumPy and SciPy, dipolar sum over the spin density: 5 s on 4 vCPUs (Intel Xeon).", "r²SCAN single point with force-theorem magnetic anisotropy, continued from the converged state, 2 runs (8 atoms, 490 k-points, spin-polarised): 6.8 min (3,920-point k-mesh for the non-self-consistent bands) and 14 min (13,230-point k-mesh for the non-self-consistent bands) on 4 vCPUs (Intel Xeon).", "Together these used 89 vCPU-minutes."]}}